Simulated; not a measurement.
{"property": "binding of a point defect to a dislocation", "host": "ZnTe", "host_structure": "zinc-blende", "dislocation": "30° Shockley partial", "burgers_vector": "1/6⟨112⟩, 2.50 Å long", "line": "⟨110⟩", "glide_plane": "{111}", "core": "Te core", "form": "a bonding that the learned potential proposed", "defect": "In in place of Zn", "series": ["Substitutes for Zn, and its vacancy, at the 30° Shockley partial (Te core) in ZnTe, by defect", "In in place of Zn at the dislocations of ZnTe, by dislocation"], "definition": "The defect's energy in the perfect crystal less that at its best place found at the core, each over the same cell without it, so that a positive value means attraction. The defect is defined by the atoms added and removed, and may take any shape. The main value has the Fermi level at the middle of each method's own gap, and on each side the charge that HSE06 makes stable there, among those found. The cores' own bands keep their filling.", "cell": "A periodic cell of 576 atoms, 17.3 Å long along the line, has two straight dislocations of opposite sign, joined by a ribbon of intrinsic stacking fault. Each lies 21 Å from the nearest other, and the cell was strained to cancel its mean stress, except along the line. The two cores are chemically unlike, and can carry opposite charges, which shifts each one's electrostatic potential. One dislocation takes the defect.", "method": "Plane-wave PAW DFT in our DFT code, at 0 K, with no vibrations or spin–orbit coupling. Every run has a cutoff of 330 eV (the middle of its fade, and below the program's default for many elements), with our DFT code's larger frozen core for Te, and Gaussian smearing of 0.01 eV. r²SCAN relaxed the structures, at its own lattice. The values in HSE06 and a dielectric-dependent r²SCAN hybrid (12.7% exact exchange, which is 1/ε∞ in r²SCAN) are single points on those. Each supercell's energy follows our DFT code's search for lower electronic states, magnetic ones included. The reference is a perfect supercell of 576 atoms with the same length along the line. Forces are under 0.02 eV/Å, at the k-point (¼, ¼, ¼). Charged cells have Kumagai and Oba's correction, with r²SCAN's static permittivity (a mean of 10.5), and the two cells are aligned by the potential at the atoms farthest from the cores. A charge counts only where our own test finds its carriers bound to the defect, and not spread through the cell or along a core. A carrier that only a hybrid's own relaxation would trap is missed.", "search": "At the core the learned potential PET-MAD made 62 relaxations, from unlike sites and from random leaps. At each charge of the main search another learned potential relaxed 42 starts. DFT relaxed 30 structures: the lowest of those and some sites picked for their strain or bonding, and at other charges its own lowest and some with a bond opened. The perfect crystal was searched likewise, with 9 in DFT.", "known_errors": "This kind of calculation missed its small check against measurements. In Si, r²SCAN binds neutral O 44% and neutral B 90% more strongly than measured, and neutral Au 53% more weakly, though measurements average over sites. A weaker check of sites, mostly against images of nitride alloys, passed with 9 of 10: in eight cases in GaN, AlN and diamond (four from one experiment) r²SCAN puts the solute on the observed side of the core, as its size alone would, and in GaN it picks the dislocation that gathers more Al, but not the one that gathers more Mg. Binding energies in other hosts, and the charge levels, are unchecked. In 15 repeats, a cell with 1.8 times the atoms changed r²SCAN's binding by 0.025 eV (3%) on average, and by up to 0.08 eV (20%) for a charged dopant in GaAs. In 5, a longer line changed it by 0.016 eV (1%) on average. In 29 random cases, two searches from different seeds, one twice as wide and neither with exchanges of atoms, gave main values within 0.05 eV in 25. For a vacancy and an interstitial in SiC they differed by 0.6 and 0.7 eV (19 and 66%). In 6 cases the energy at some charge differed by over 0.1 eV, so the other charges and the levels are less sure. On 67 bindings in 14 semiconductors, r²SCAN in VASP differed by 0.024 eV (2%) on average, and at most by 0.18 eV (43%), for Cu in InP. That leaves out five in which VASP ended in another spin state, and those in which it gave no value. In 58 tests of r²SCAN, PBEsol and RPBE on small cells, these settings gave forces within 0.5% of those at 600 eV with the default cores.", "doubts": ["A charged defect's binding here includes the electrostatic potential of a charged line, which depends on the distance to the other core, and in a real crystal on its screening."], "charge": {"at_the_core": 1, "in_the_perfect_crystal": 1}, "binding_energy_eV": {"r²SCAN": 0.64, "HSE06": 0.67, "dielectric-dependent r²SCAN hybrid": 0.67}, "agreement": "All find attraction. They span 0.03 eV, or 5% of their mean size.", "by_charge": {"+3": {"r²SCAN at the core": "4 Te at 2.76–2.97 Å, 0.0 μB, but not stable while the clean core is neutral, so the core itself may hold these carriers", "r²SCAN in the perfect crystal": "not calculated"}, "+2": {"r²SCAN at the core": "4 Te at 2.75–2.90 Å, 1.0 μB, but not stable while the clean core is neutral, so the core itself may hold these carriers", "r²SCAN in the perfect crystal": "not calculated"}, "+1": {"r²SCAN at the core": "4 Te at 2.75–2.96 Å, 0.0 μB", "r²SCAN in the perfect crystal": "4 Te at 2.80 Å, 0.0 μB", "binding_eV": {"r²SCAN": 0.64, "HSE06": 0.67}}, "0": {"r²SCAN at the core": "4 Te at 2.92–2.98 Å, 1.0 μB, but not stable while the clean core is neutral, so the core itself may hold these carriers", "r²SCAN in the perfect crystal": "4 Te at 2.92–2.93 Å, 1.0 μB"}, "−1": {"r²SCAN at the core": "4 Te + 3 Zn at 3.07–3.71 Å, 0.0 μB, but not stable while the clean core is neutral, so the core itself may hold these carriers", "r²SCAN in the perfect crystal": "6 Te + 3 Zn at 2.96–3.63 Å, 0.0 μB"}, "−3": {"r²SCAN at the core": "changes the other dislocation's bonds, probably by passing carriers to it", "r²SCAN in the perfect crystal": "leaves electrons in a band"}}, "charge_levels": {"about": "Transitions between the charges that count, in eV above the perfect crystal's valence edge, so with no shallow, hydrogen-like ones. HSE06 has only the charges that r²SCAN makes stable, or nearly so, in or near its gap, at the core or in the crystal. The core's are given only within the window in which the clean core stays neutral, as judged by the clean array's bands and by opening or forming a bond to trap two carriers, with like trials of one. Here it's narrowed by a deeper trap, which separate runs found by relaxing a guest's charged form without the guest.", "r²SCAN": {"crystal's_gap": 1.8, "in_the_perfect_crystal": {"+1/−1": 1.64}, "window": [0.48, 1.64], "at_the_core": "none found", "binding_eV_with_the_Fermi_level_at_the_window's_ends": [0.64, 0.64]}, "HSE06": {"crystal's_gap": 2.24, "in_the_perfect_crystal": {"+1/−1": 1.95}, "window": [0.8, 2.08], "at_the_core": "none found", "binding_eV_with_the_Fermi_level_at_the_window's_ends": [0.67, 0.46]}}, "by_place": {"about": "r²SCAN's binding at each unlike place that it relaxed, with the charge +1 there and in the perfect crystal.", "columns": ["x from the core's middle (Å)", "y", "the clean site's volume (% over the crystal's)", "nearest atoms", "binding (eV)"], "rows": [[-0.5, 0.3, -2.2, "4 Te at 2.75–2.96 Å", 0.64], [0.2, 0.3, -2.0, "4 Te at 2.74–2.91 Å", 0.61], [-0.7, 0.3, -2.2, "4 Te at 2.73–2.90 Å", 0.61], [2.3, 3.8, 4.3, "4 Te at 2.79–2.85 Å", 0.31], [11.7, -10.1, 0.0, "4 Te at 2.80 Å", 0.0, "between the dislocations"]]}, "structures_in_r²SCAN": {"about": "Of the main states. Atoms are given in Å from the guest, with z along the line, and at the core y normal to {111}. The crystal's nearest neighbours are 2.65 Å apart. A Löwdin charge depends on its basis, and suits only a comparison of the two places.", "clean_core": {"period_ang": 8.65, "in_8.65_ang_of_line": {"rings_of_3_4_5_or_7_atoms": {"4": 1}, "atoms_without_their_four_usual_neighbours": {"Te bonded to 3 Zn": 2}}, "shortest_and_longest_bonds_ang": {"Zn–Te": [2.56, 2.75]}, "least_and_greatest_bond_angle_deg": [84, 134]}, "at_the_core": {"ang_from_the_core's_middle": 0.6, "side": "level with its middle", "clean_site's_Voronoi_volume_percent_over_the_crystal's": -2.2, "clean_site's_neighbours": {"Te": 4}, "electron's_potential_energy_at_the_clean_site_over_the_far_atoms'_eV": 0.57, "nearest_atoms": "4 Te at 2.75–2.96 Å", "ang_off_its_site": 0.3, "host_atoms_that_moved_over_0.3_bonds": 1, "Lowdin_charge_e": 0.15, "moment_added_to_the_cell_muB": 0.0, "charge_correction_eV": 0.06, "atoms": ["In 0.00 0.00 0.00", "Te 2.14 -0.96 -1.44", "Te -1.54 -0.84 2.13", "Te 0.28 2.83 0.28", "Te -1.48 -0.76 -2.44", "Te 2.00 -0.83 2.99", "Zn -1.57 -3.42 1.69", "Zn 2.19 -3.47 -0.78", "Zn -1.04 3.64 -1.95", "Te -0.31 -4.32 -0.49", "Zn -3.92 0.15 1.92", "Zn -0.99 3.54 2.51", "Zn 0.01 0.10 -4.46", "Zn -1.52 -3.41 -2.62", "Zn -3.92 0.19 -2.37", "Zn 4.49 0.10 -1.14", "Zn 2.90 3.59 0.57"]}, "in_the_perfect_crystal": {"nearest_atoms": "4 Te at 2.80 Å", "ang_off_its_site": 0.0, "host_atoms_that_moved_over_0.3_bonds": 0, "Lowdin_charge_e": 0.15, "moment_added_to_the_cell_muB": 0.0, "charge_correction_eV": 0.06, "atoms": ["In 0.00 0.00 0.00", "Te -2.64 -0.93 0.00", "Te 1.32 -0.93 2.28", "Te 0.00 2.80 0.00", "Te 1.32 -0.93 -2.28", "Zn -0.03 0.02 4.39", "Zn -0.03 0.02 -4.39", "Zn -1.29 3.57 -2.22", "Zn -3.80 0.02 2.22", "Zn -1.29 3.57 2.22", "Zn -3.80 0.02 -2.23", "Zn 3.83 0.02 -2.17", "Zn 3.83 0.02 2.17", "Zn -2.51 -3.62 0.00", "Zn 1.26 -3.62 2.17", "Zn 1.26 -3.62 -2.17", "Zn 2.58 3.57 0.00"]}}, "run_times": ["r²SCAN relaxation of the host alone in the dipole's cell, with a search for lower electronic states, in our DFT code (576 atoms): 57 s on one H100.", "a search of a defect's sites and shapes, with the learned potential PET-MAD, 2 runs (576 atoms): 149 to 251 s each on 16 vCPUs (AMD EPYC, Intel Xeon).", "r²SCAN relaxation of the defect in the dipole's cell, with a search for lower electronic states, in our DFT code, 30 runs (576 atoms): 55 to 350 s each on one H100.", "relaxations with a learned potential, and not DFT, 10 runs (576 atoms): 4 to 9 s each on one shared H100.", "r²SCAN relaxation of the host after the guest has left, in the dipole's cell, with a search for lower electronic states, in our DFT code, 6 runs (576 atoms): 60 to 85 s each on one H100.", "HSE06 single point of the defect in the dipole's cell, with a search for lower electronic states, in our DFT code, 4 runs (576 atoms): 133 to 142 s each on one H100.", "HSE06 single point of the host alone in the dipole's cell, with a search for lower electronic states, in our DFT code (576 atoms): 124 s on one H100.", "r²SCAN relaxation of carriers that the clean core traps, in the dipole's cell, with a search for lower electronic states, in our DFT code, 7 runs (576 atoms): 152 to 400 s each on one H100.", "HSE06 single point of carriers that the clean core traps, in the dipole's cell, with a search for lower electronic states, in our DFT code, 2 runs (576 atoms): 153 to 161 s each on one H100.", "dielectric-dependent r²SCAN hybrid single point of the defect in the dipole's cell, with a search for lower electronic states, in our DFT code (576 atoms): 193 s on one H100.", "dielectric-dependent r²SCAN hybrid single point of the host alone in the dipole's cell, with a search for lower electronic states, in our DFT code (576 atoms): 190 s on one H100.", "r²SCAN relaxation of the host alone in the perfect supercell, with a search for lower electronic states, in our DFT code (576 atoms): 49 s on one H100.", "r²SCAN relaxation of the defect in the perfect supercell, with a search for lower electronic states, in our DFT code, 9 runs (576 atoms): 55 to 159 s each on one H100.", "HSE06 single point of the defect in the perfect supercell, with a search for lower electronic states, in our DFT code, 3 runs (576 atoms): 135 to 144 s each on one H100.", "HSE06 single point of the host alone in the perfect supercell, with a search for lower electronic states, in our DFT code (576 atoms): 127 s on one H100.", "dielectric-dependent r²SCAN hybrid single point of the defect in the perfect supercell, with a search for lower electronic states, in our DFT code (576 atoms): 189 s on one H100.", "dielectric-dependent r²SCAN hybrid single point of the host alone in the perfect supercell, with a search for lower electronic states, in our DFT code (576 atoms): 191 s on one H100."]}